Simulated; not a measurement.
{"film": "PtSi", "face": "PtSi(011)", "precursor": "Pt(CH3)3Cp", "co_reactants": ["Si2Cl6", "H2"], "abbreviations": {"CpH": "cyclopentadiene, C5H6", "Cp": "cyclopentadienyl, C5H5"}, "about": "A calculated cycle of thermal atomic layer deposition (ALD), in growth on one face of the film itself, so it says nothing of nucleation on another material. Its values are calculated, and use a measurement only where they say so. The precursor and the process may never have been tried, and volatility wasn't calculated. * marks an adsorbed species, (g) a gas and (s) a solid. Formulas show which atoms are joined, and no multiple bonds.", "caveat": "In rev-vdW-DF2's tests of this slab with Cl, CO and an adatom, a finer k-mesh than the energies' moved an energy of adsorption by up to 0.02 eV (1.4%), and more held layers by 0.11 eV (9.7%), where the percentages are of those energies' mean size.", "series": ["Thermal ALD on PtSi(011) with Si2Cl6 and then H2, in which the metal's precursor changes", "Thermal ALD on PtSi(011) from Pt(CH3)3Cp, in which the co-reactant changes", "Thermal ALD from Pt(CH3)3Cp and Si2Cl6 and then H2, in which the film or its face changes"], "conditions": "Pt(CH3)3Cp at 10 Pa for 2 s, then Si2Cl6 at 100 Pa for 10 s, then H2 at 100 Pa for 10 s, each followed by 5 s in vacuum.", "method": {"slab": "The slab was cut from the crystal at rev-vdW-DF2's lattice (a = 5.657, b = 3.626, c = 5.967 Å), and is 8.2 Å thick, with its lowest 50% of atoms held and Si outermost. In rev-vdW-DF2 it had the lowest surface energy of 37 endings of 9 low-index faces that aren't polar, each in its smallest cell, at chemical potentials midway between those of the film's equilibria with its two neighbouring solids.", "dft": "Plane-wave PAW DFT in our DFT code. Each adsorbed fragment and each step was calculated alone on a slab about 11 to 14 Å wide. Learned potentials proposed poses and paths, and rev-vdW-DF2 gave the structures and the adsorbates' harmonic vibrations. r²SCAN+rVV10, optB88-vdW and RPBE are single points on those. optB88-vdW is close kin to rev-vdW-DF2, so their agreement shows little. RPBE has no dispersion, and can leave a molecule unbound on those structures, which acts as a false barrier to its landing, so its kinetics means little for bulky precursors.", "network": "The steps were listed by rule: the loss of each ligand, the scissions of small fragments, chosen transfers of H and of ligands, and the ways to volatile products. A step outside that list may be faster. A metal complex or silane that any of our cycles doses is taken only in the pose in which it lands, even where a step makes it on the face. Some have a form that is lower by 0.2 to about 2 eV, so such a step can be far too slow. A larger ligand breaks down only by the one or two routes that a rough search with the learned potential PET-MAD found easiest, and takes H in one order. That choice matters: for one Ru precursor, adding other cycles' carbon fragments cut the growth 7 to 600 times, and the precursor's own deposition thousands of times.", "rates": "Harmonic transition-state theory, on the adsorbates' own modes less a saddle's lowest, with those under 50 cm⁻¹ raised to that, and ideal gases with their full entropy. There's no tunnelling, and equivalent paths count once. Diffusion and a molecule's landing in its adsorbed state are assumed to have no barrier. An atom joins or leaves a solid, with no barrier, as a bare adatom. On a flat face a lone one usually lies well above the solid, so the last ligand may leave more easily at a real step or island. A metal atom can also do so with one of the face's O, as at a kink, and in a further run with one halogen. Either can give etching, which may or may not be real. Where DFT's layers of a compound film's own elements, or of Al or Zn, gather into islands, atoms also pass straight between those and the solids, which can speed etching as well as growth, though a step's values are a lone adatom's. Other atoms first have to leave theirs.", "simulation": "Our own mean-field rate equations, with 15 sites a nm² and nothing fitted to measurements, ran from the clean face for up to 100 cycles. Residues can go on building up for thousands, so even a growth that isn't marked as still changing may later fall, or stop. By-products never return, one with a metal, Si or B but no C or H leaves no faster than its vapour pressure in that functional allows (where it isn't also a reactant, and the calculated solids and 100 Pa of O2 can make it up; RPBE's is often many powers of ten above the others', and can give false etching), and the face keeps its structure. In a cycle, residues stay on top and block the face, and a solid that their chemical potentials favour is only noted. The precursor was also run by itself, on the steps that all its cycles on this face share, and once more with its metal's carbides, nitrides, oxides and phosphides free to grow and one atomic layer of the film within reach. Any carbon of its own can also become graphite, with no barrier, in a third such run, and in no other. In those three its own O, and its N except on a nitride, are crowded as its other fragments are. No other solid has a surface of its own, so the model can miss the growth of an oxide that ends a real window. The cycles ended sooner only where they repeated exactly, or were very slow to integrate. Any others are marked as still changing if their deposit varied by over 5% plus 0.005 atoms a nm² in the last 30, unless they swing. A swing's mean can depend on the time steps. The metal and each calculated compound of the film's two elements can grow, with no barrier to nucleation or to mixing, though a bare metal atom reaches a compound only through its pure solid, and one atomic layer of the earlier film can react in each cycle, or in the whole of a reactant's run by itself. Many windows rest on that depth. Pt2Si3 is left out, as it's unstable to PtSi and Si at 300 °C in all four functionals. Si or B that nothing takes up stays adsorbed, so its dose limits itself by assumption. Bare foreign adatoms that are under 1e-20 a site name no solid, unless the face also holds islands of them, or bare carbon chains. A gas whose solids weren't calculated is assumed to have another halide's vapour pressure: PtCl2 takes PtI2's. In rev-vdW-DF2 at 300 °C, 37 pairs of one metal's like chlorides, bromides and iodides, of which at least one was under 100 Pa, differed by a mean 0.8 powers of ten (6% of the free energy of vaporisation), and Mo's and Rh's fluorides by up to 4.", "crowding": "A fragment's binding weakens as in DFT's layers of it, or of one with the same two or more atoms other than H, and steeply beyond the densest, which a small cell can make too sharp for a large ligand. Any other, and NH3, is raised by the layer's spreading pressure times its van der Waals footprint, and if it's volatile by at most its binding. Any attraction in DFT's layers is left out, unless single atoms gather into islands. A gas with a calculated vapour pressure counts as volatile above 1e-4 Pa, a sharp switch that can itself start or stop the growth. Only this cycle's own layers lend their curves, so another cycle on this face may crowd the same fragment differently. A molecule that may lie on top of the layer takes almost no room, so one that evaporates slowly can pile up past a layer. A metal complex's saddle is raised as its reactants are, and any other by the mean of its two sides. There are no hydrogen bonds between unlike species, so NH3 and H2O are hindered too much. In 5678 of our rev-vdW-DF2 calculations of a fragment or a saddle in a layer of another, made after this rule was chosen, the mean rise was 0.52 eV, and 0.80 eV by this rule, whose mean error was 0.50 eV (77% of the rises' mean size). 40% of those layers were of O, CO, Cl or F, and 75% on pure metals. A full layer can jam, since a step's products need their whole size in it, which can give a false lack of growth. Growth can be very sensitive to those sizes: making one residue 7% smaller cut one cycle's a hundredfold, and giving fragments that differ only in H their own sizes, in place of one, moved some onsets by over 200 K, in several functionals alike. The model also assumes that H crowds only H, that bare metal atoms crowd only each other, that a co-reactant's own O, N, halogen, Si, B, Al or Zn species crowd only each other (but for O beside a halide or oxide precursor), and that all the rest crowd each other. In DFT's layers those groups do crowd each other. The assumption stands in for a real layer's defects and for reactions on top of it, so the groups' amounts can add up to more than a real face holds. One further run has a single group. Where a layer was calculated in two cells, and its lone fragment binds more strongly in the wider one than in the narrower, that gain is left out, as is any smaller repulsion."}, "checks_against_measurements": ["This model missed our pass mark against published processes (70% of each outcome right, and temperatures within 50 K, better than guessing their median and 75% in order). So did an earlier version, whose cases guided its changes. It ran at its own doses, on flat faces, and is fitted to no case, but wasn't built blind to any. Growth counted, self-limited or not, at any temperature that the paper tried, unless one foreign solid stayed favoured. The figures are rev-vdW-DF2's. Its new cases are too few for a pass. Of 6 processes that grew the metal, it grew it in 3, but all of those are just old cases with one more dose. In 6 that grew an oxide or a nitride, it grew no metal, but nothing else either. For 7 precursors, its temperatures of decomposition were a mean 219 K from the published ones (42% of the absolute temperature; +162 K with its sign), or 120 K (23%; +40 K) if their carbon can become graphite, against 85 K for guessing their median. Many of the published ones are only upper bounds, and one is disputed. On the old cases, which are no test of the changes, it grew the metal in 19 of the 24 that did (RPBE in 4, and rev-vdW-DF2 in 2 if every adsorbate crowds every other), and wrongly in 3 of the 11 that didn't. It was off by 78 K (16%; +58 K) in 18 lowest reported temperatures of growth, against 47 K for guessing, and by 267 K (50%; +255 K) in 8 of decomposition, or 126 K (24%; +37 K) with graphite, against 86 K. Temperatures outside 50 to 650 °C count as those ends, and without graphite 9 of the 15 precursors didn't decompose below 650 °C. Most of the processes that grew the metal burn the ligands of Ru, Rh or Ir, and none confirms the model's growth from a chloride, or of a silicide or an aluminide.", "Against the tabulated enthalpies of 26 whole reactions of 12 precursors (halides, carbonyls and RuO₄), for each molecule of precursor, the mean absolute error was 1.57 eV (47% of the mean size) in rev-vdW-DF2, 1.59 (47%) in r²SCAN+rVV10, 1.94 (57%) in optB88-vdW and 1.76 (52%) in RPBE. Every one was too far uphill in every method, so the methods' spread doesn't show this error. VASP repeated three of them in all but RPBE, and was a further 0.05 to 0.36 eV uphill (2% to 13% of the error). In rev-vdW-DF2, 93 differences between them of over 0.3 eV (5.1 on average) were 15% off, and 95% had the right sign. So rev-vdW-DF2 missed our pass mark (0.5 eV and 15%). For 3 that burn two precursors' ligands, the mean absolute error was 5.53 eV (8.9% of the mean size) in rev-vdW-DF2, 4.46 (7.1%) in r²SCAN+rVV10, 5.67 (9.1%) in optB88-vdW and 4.88 (7.8%) in RPBE. So rev-vdW-DF2 missed our pass mark (the same).", "Against 15 barriers of small molecules on Ru, Rh, Ir and NiAl, derived from measurements (three are those of functionals that match molecular beams, one of them RPBE), the mean absolute error was 0.41 eV (46% of the mean size) in rev-vdW-DF2, 0.50 (55%) in r²SCAN+rVV10, 0.35 (39%) in optB88-vdW and 0.16 (18%) in RPBE. On average rev-vdW-DF2 put the 7 from the gas 0.56 eV (77%) too low, the 5 splittings on the surface 0.29 eV (31%) too low and the 3 recombinations 0.28 eV (22%) too high. In rev-vdW-DF2, 29 differences between them of over 0.2 eV (0.87 on average) were 58% off, and 86% had the right sign. So rev-vdW-DF2 missed our pass mark (0.2 eV and 25%, with differences under 50% off and 85% right in sign). RPBE met it. Trends between faces are barely tested. No measured case had a halogen, a precursor or a large ligand, or was on Mo or a silicide.", "Against 9 binding energies of H, O and small molecules on Ru, Rh and Ir, derived from measurements, the mean absolute error was 0.33 eV (29% of the mean size) in rev-vdW-DF2, 0.49 (43%) in r²SCAN+rVV10, 0.33 (29%) in optB88-vdW and 0.29 (25%) in RPBE. In rev-vdW-DF2, all of them were too strong. RPBE's error is mostly that of NH₃ and two alkanes, which it binds too weakly or not at all. In rev-vdW-DF2, 7 differences between them of over 0.2 eV (0.61 on average) were 25% off, and 100% had the right sign. So rev-vdW-DF2 missed our pass mark (0.2 eV and 25%, with differences under 50% off and 85% right in sign). Trends between faces are barely tested. No measured case had a halogen, a precursor or a large ligand, or was on Mo or a compound."], "this_network": {"fragments": 90, "steps": {"with a saddle": 121, "with no saddle on their lowest proposed path": 5, "with an estimated top": 6, "dropped, since a fragment of theirs falls apart by itself": 1}, "layers": 14}, "how_steps_are_given": "Each functional's list is the reaction energy and the barrier (electronic, in eV), and log10 of the rate constant per second at 200, 300 and 400 °C. All are for the bare face, and count from reactants that lie apart, so crowding changes them. A rate is the constant times each reactant's coverage, and a landing's is for one site at its dose's pressure. The bonds and the prefactor are rev-vdW-DF2's, and the prefactor goes with the electronic barrier at 300 °C. The lists of fastest steps rank only scissions, chosen transfers and desorption, and not additions or most other reverse steps, which may be faster.", "cycle": {"simulation": "rev-vdW-DF2's at 400 °C", "outcome": "self-limited growth, off the film's composition", "its last cycle's balance for each Pt atom, to two figures, without traces but with side reactions, which an endless supply of gas can make huge": "Pt(CH3)3Cp(g) + 0.86 H2(g) → 0.025 Pt2Si(s) + 0.051 Pt3Si(s) + 0.8 Pt(s) + CpH(g) + 0.61 C2H4(g) + 1.8 CH4(g) + 0.23 HCl(g)", "route": "One closed route along that cycle's net flows, for one unit of Pt. Others run beside it, so its net reaction needn't be the balance. On balance this route takes up no Si2Cl6.", "net": {"reaction": "Pt(CH3)3Cp(g) + 2 H2(g) → Pt(s) + CpH(g) + 3 CH4(g)", "electronic energy, and free energy at 200, 300 and 400 °C with each gas at 1 bar, in eV": {"rev-vdW-DF2": [-3.34, -3.72, -3.85, -3.96], "r²SCAN+rVV10": [-3.51, -3.89, -4.01, -4.12], "optB88-vdW": [-3.33, -3.71, -3.83, -3.94], "RPBE": [-3.58, -3.97, -4.09, -4.2]}, "agreement": "The functionals agree on the sign at 300 °C, where they differ by up to 0.26 eV, or 7% of its mean size.", "by_other_methods": {"about": "Enthalpy at 298 K, partly from measurement. The gases and the solid's free atoms are in each method, in Gaussians, with rev-vdW-DF2's vibrations. The atoms condense by their elements' measured enthalpies of sublimation (CRC Handbook, 2000), and a compound forms from its elements in rev-vdW-DF2. It has no spin–orbit coupling, whose lowering of a heavy atom would put deposition further downhill. No rate or simulation uses it. Against the tabulated enthalpies of 12 reductions of gaseous halides and oxides by H₂, the mean absolute error was 0.46 eV (20% of the mean size) in ωB97M-V, 0.55 (23%) in ωB97M(2) and 0.35 (15%) in CCSD(T). So ωB97M-V missed our pass mark (0.5 eV and 15%). On the 26 reactions by which the slabs' methods were checked, the mean absolute error was 0.72 eV (21% of the mean size) in ωB97M-V, 0.85 (25%) in ωB97M(2) and 0.32 (9.4%) in CCSD(T). On the 3 that burn ligands, the mean absolute error was 1.68 eV (2.7% of the mean size) in ωB97M-V, 1.68 (2.7%) in ωB97M(2) and 0.32 (2.1%) in CCSD(T) (on the 1 that gave a value). No scored case had Rh or Ir.", "enthalpy_at_25_°C_eV": {"CCSD(T)": -3.32, "ωB97M-V": -3.78, "ωB97M(2)": -3.21}}}, "doses": [{"dose": "Pt(CH3)3Cp", "sum": "Pt(CH3)3Cp(g) → Pt(s) + cyclo[CCCHCHCH]* + 1/2 H2(g) + CH4(g) + 2 CH3*", "steps": [{"step": "Pt(CH3)3Cp(g) → Pt(CH3)3(Cp)*", "rev-vdW-DF2": [-0.83, 0.0, 3.7, 3.6, 3.6], "r²SCAN+rVV10": [-1.06, 0.0, 3.7, 3.6, 3.6], "optB88-vdW": [-0.91, 0.0, 3.7, 3.6, 3.6], "RPBE": [0.12, 0.12, -3.1, -2.6, -2.3]}, {"step": "Pt(CH3)3(Cp)* → Pt(CH3)2(Cp)* + CH3*", "rev-vdW-DF2": [-2.98, 0.38, 8.5, 9.2, 9.6], "r²SCAN+rVV10": [-3.38, 0.42, 8.1, 8.8, 9.3], "optB88-vdW": [-2.93, 0.36, 8.8, 9.4, 9.8], "RPBE": [-2.26, 0.52, 7.0, 7.9, 8.6], "bonds_at_the_saddle": "Pt–C 2.32 Å", "log10_prefactor": 12.5}, {"step": "Pt(CH3)2(Cp)* → Pt(CH3)2* + (Cp)*", "rev-vdW-DF2": [-0.56, 0.25, 10.6, 11.0, 11.3], "r²SCAN+rVV10": [-0.66, 0.24, 10.7, 11.1, 11.4], "optB88-vdW": [-0.49, 0.28, 10.3, 10.7, 11.1], "RPBE": [-1.01, 0.26, 10.4, 10.9, 11.2], "bonds_at_the_saddle": "Pt–C 2.69 Å", "log10_prefactor": 13.2}, {"step": "Pt(CH3)2* → Pt(CH3)* + CH3*", "rev-vdW-DF2": [-0.85, 0.0, 12.8, 12.8, 12.8], "r²SCAN+rVV10": [-0.98, 0.0, 13.0, 13.1, 13.1], "optB88-vdW": [-0.86, 0.0, 13.0, 13.1, 13.0], "RPBE": [-0.94, 0.0, 13.0, 13.0, 13.0], "bonds_at_the_saddle": "Pt–C 3.02 Å", "log10_prefactor": 12.8}, {"step": "Pt(Cp)* → Pt(cyclo[CCHCHCHCH])* + H*", "rev-vdW-DF2": [-0.23, 0.84, 5.8, 7.2, 8.2], "r²SCAN+rVV10": [-0.39, 0.82, 6.0, 7.4, 8.3], "optB88-vdW": [-0.26, 0.87, 5.6, 7.0, 8.0], "RPBE": [-0.18, 0.82, 6.0, 7.4, 8.3], "bonds_at_the_saddle": "C–H 1.58 Å", "log10_prefactor": 14.6}, {"step": "Pt(cyclo[CCHCHCHCH])* → Pt* + cyclo[CCHCHCHCH]*", "rev-vdW-DF2": [0.57, 0.87, 3.8, 5.5, 6.6], "r²SCAN+rVV10": [0.65, 0.94, 3.1, 4.9, 6.1], "optB88-vdW": [0.48, 0.76, 5.0, 6.4, 7.4], "RPBE": [0.31, 0.57, 7.1, 8.1, 8.9], "bonds_at_the_saddle": "Pt–C 2.79 Å", "log10_prefactor": 13.1}, {"step": "cyclo[CCHCHCHCH]* → cyclo[CCCHCHCH]* + H*", "rev-vdW-DF2": [0.07, 1.33, 0.5, 2.7, 4.2], "r²SCAN+rVV10": [-0.05, 1.39, -0.2, 2.1, 3.8], "optB88-vdW": [0.07, 1.39, -0.2, 2.1, 3.8], "RPBE": [-0.06, 1.26, 1.1, 3.2, 4.7], "bonds_at_the_saddle": "C–H 1.62 Å", "log10_prefactor": 14.3}, {"step": "Pt(CH3)* + H* → Pt* + CH4*", "note": "Its top is the highest of several saddles.", "rev-vdW-DF2": [0.54, 0.85, 4.6, 6.2, 7.3], "r²SCAN+rVV10": [0.78, 0.94, 3.7, 5.4, 6.7], "optB88-vdW": [0.5, 0.91, 3.9, 5.6, 6.8], "RPBE": [0.73, 0.9, 4.1, 5.8, 7.0], "bonds_at_the_saddle": "Pt–C 2.18 Å, C–H 1.55 Å", "log10_prefactor": 13.7}, {"step": "Pt* + (Cp)* → Pt(Cp)*", "rev-vdW-DF2": [-0.43, 0.34, 10.1, 10.7, 11.2], "r²SCAN+rVV10": [-0.45, 0.41, 9.3, 10.1, 10.6], "optB88-vdW": [-0.4, 0.17, 11.8, 12.2, 12.4], "RPBE": [-0.38, 0.0, 13.0, 13.1, 13.1], "bonds_at_the_saddle": "Pt–C 3.23 Å", "log10_prefactor": 13.7}, {"step": "CH4* → CH4(g)", "rev-vdW-DF2": [0.14, 0.14, 11.6, 11.6, 11.6], "r²SCAN+rVV10": [0.15, 0.15, 11.4, 11.5, 11.5], "optB88-vdW": [0.19, 0.19, 11.1, 11.2, 11.3], "RPBE": [-0.07, 0.0, 13.0, 13.1, 13.1], "log10_prefactor": 12.9}, {"step": "2 H* → H2*", "times": "1/2", "rev-vdW-DF2": [1.23, 1.66, -3.5, -0.6, 1.4], "r²SCAN+rVV10": [1.59, 1.9, -6.1, -2.7, -0.3], "optB88-vdW": [1.2, 1.7, -4.0, -1.0, 1.1], "RPBE": [1.2, 1.7, -3.9, -0.9, 1.2], "bonds_at_the_saddle": "H–H 0.98 Å", "log10_prefactor": 14.0}, {"step": "H2* → H2(g)", "times": "1/2", "rev-vdW-DF2": [0.05, 0.05, 11.8, 11.7, 11.6], "r²SCAN+rVV10": [0.05, 0.05, 11.8, 11.8, 11.7], "optB88-vdW": [0.07, 0.07, 11.6, 11.5, 11.5], "RPBE": [-0.01, 0.0, 12.4, 12.3, 12.1], "log10_prefactor": 12.2}, {"step": "Pt* → Pt(s)", "reaction_energy_eV": {"rev-vdW-DF2": -0.51, "r²SCAN+rVV10": -0.51, "optB88-vdW": -0.49, "RPBE": -0.42}}]}, {"dose": "H2", "sum": "cyclo[CCCHCHCH]* + 5/2 H2(g) + 2 CH3* → CpH(g) + 2 CH4(g)", "steps": [{"step": "H2(g) → H2*", "times": "5/2", "rev-vdW-DF2": [-0.05, 0.0, 5.8, 5.7, 5.7], "r²SCAN+rVV10": [-0.05, 0.0, 5.8, 5.7, 5.7], "optB88-vdW": [-0.07, 0.0, 5.8, 5.7, 5.7], "RPBE": [0.01, 0.01, 5.8, 5.7, 5.7]}, {"step": "H2* → 2 H*", "times": "5/2", "rev-vdW-DF2": [-1.23, 0.43, 6.1, 6.7, 7.1], "r²SCAN+rVV10": [-1.59, 0.31, 7.4, 7.8, 8.0], "optB88-vdW": [-1.2, 0.5, 5.3, 6.1, 6.6], "RPBE": [-1.2, 0.5, 5.4, 6.1, 6.6], "bonds_at_the_saddle": "H–H 0.98 Å", "log10_prefactor": 10.5}, {"step": "cyclo[CCCHCHCH]* + H* → cyclo[CCHCHCHCH]*", "rev-vdW-DF2": [-0.07, 1.25, 0.1, 2.4, 3.9], "r²SCAN+rVV10": [0.05, 1.44, -1.9, 0.7, 2.5], "optB88-vdW": [-0.07, 1.31, -0.6, 1.8, 3.5], "RPBE": [0.06, 1.32, -0.6, 1.8, 3.4], "bonds_at_the_saddle": "C–H 1.62 Å", "log10_prefactor": 13.4}, {"step": "Pt(Cp)* → Pt* + (Cp)*", "rev-vdW-DF2": [0.43, 0.76, 5.7, 7.1, 8.2], "r²SCAN+rVV10": [0.45, 0.86, 4.6, 6.3, 7.4], "optB88-vdW": [0.4, 0.57, 7.7, 8.8, 9.6], "RPBE": [0.38, 0.38, 9.2, 10.0, 10.5], "bonds_at_the_saddle": "Pt–C 3.23 Å", "log10_prefactor": 13.9}, {"step": "(Cp)* + H* → CpH*", "rev-vdW-DF2": [-0.33, 1.12, 1.6, 3.6, 5.1], "r²SCAN+rVV10": [-0.27, 1.29, -0.2, 2.1, 3.8], "optB88-vdW": [-0.38, 1.12, 1.6, 3.7, 5.1], "RPBE": [-0.28, 1.11, 1.8, 3.8, 5.2], "bonds_at_the_saddle": "C–H 1.36 Å", "log10_prefactor": 13.5}, {"step": "CpH* → CpH(g)", "rev-vdW-DF2": [2.18, 2.18, -4.1, -0.2, 2.5], "r²SCAN+rVV10": [2.59, 2.59, -8.4, -3.8, -0.5], "optB88-vdW": [2.17, 2.17, -4.0, -0.1, 2.5], "RPBE": [1.18, 1.18, 6.6, 8.6, 10.0], "log10_prefactor": 19.0}, {"step": "Pt* + cyclo[CCHCHCHCH]* → Pt(cyclo[CCHCHCHCH])*", "rev-vdW-DF2": [-0.57, 0.3, 9.3, 9.8, 10.2], "r²SCAN+rVV10": [-0.65, 0.29, 9.4, 9.9, 10.3], "optB88-vdW": [-0.48, 0.28, 9.6, 10.1, 10.4], "RPBE": [-0.31, 0.26, 9.8, 10.2, 10.5], "bonds_at_the_saddle": "Pt–C 2.79 Å", "log10_prefactor": 12.5}, {"step": "Pt(cyclo[CCHCHCHCH])* + H* → Pt(Cp)*", "rev-vdW-DF2": [0.23, 1.07, 2.2, 4.2, 5.5], "r²SCAN+rVV10": [0.39, 1.21, 0.7, 2.9, 4.5], "optB88-vdW": [0.26, 1.12, 1.7, 3.7, 5.1], "RPBE": [0.18, 1.0, 2.9, 4.7, 6.0], "bonds_at_the_saddle": "C–H 1.58 Å", "log10_prefactor": 13.6}, {"step": "Pt* + CH3* → Pt(CH3)*", "times": "2", "rev-vdW-DF2": [0.53, 0.89, 3.2, 4.8, 6.0], "r²SCAN+rVV10": [0.62, 0.94, 2.7, 4.4, 5.6], "optB88-vdW": [0.53, 0.85, 3.6, 5.2, 6.3], "RPBE": [0.22, 0.68, 5.5, 6.7, 7.6], "bonds_at_the_saddle": "Pt–C 2.85 Å", "log10_prefactor": 12.7}, {"step": "Pt(CH3)* + H* → Pt* + CH4*", "times": "2", "values": "as above"}, {"step": "CH4* → CH4(g)", "times": "2", "values": "as above"}]}]}, "competing_reactions": {"fastest_steps_of_each_reactant_and_ligand": {"Pt(CH3)3(Cp)*": [{"step": "Pt(CH3)3(Cp)* → Pt(CH3)3Cp(g)", "rev-vdW-DF2": [0.83, 0.83, 9.7, 11.0, 11.9], "r²SCAN+rVV10": [1.06, 1.06, 7.2, 9.0, 10.2], "optB88-vdW": [0.91, 0.91, 8.8, 10.3, 11.3], "RPBE": [-0.12, 0.0, 13.0, 13.1, 13.1], "log10_prefactor": 18.3}, {"step": "Pt(CH3)3(Cp)* → Pt(CH3)2(Cp)* + CH3*", "values": "as above"}, {"step": "Pt(CH3)3(Cp)* → Pt(cyclo[CCHCHCHCH])(CH3)3* + H*", "rev-vdW-DF2": [-1.56, 0.64, 6.9, 7.9, 8.5], "r²SCAN+rVV10": [-1.93, 0.65, 6.9, 7.8, 8.5], "optB88-vdW": [-1.61, 0.68, 6.5, 7.5, 8.2], "RPBE": [-0.95, 0.96, 3.6, 5.1, 6.1], "bonds_at_the_saddle": "C–H 1.52 Å", "log10_prefactor": 13.5}], "Si2Cl6*": [{"step": "Si2Cl6* → Si2Cl6(g)", "rev-vdW-DF2": [0.51, 0.51, 12.1, 12.9, 13.1], "r²SCAN+rVV10": [0.57, 0.57, 11.5, 12.3, 12.9], "optB88-vdW": [0.67, 0.67, 10.4, 11.4, 12.1], "RPBE": [-0.34, 0.0, 13.0, 13.1, 13.1], "log10_prefactor": 17.3}, {"step": "Si2Cl6* → SiCl2SiCl3* + Cl*", "rev-vdW-DF2": [-1.53, 0.41, 8.0, 8.7, 9.3], "r²SCAN+rVV10": [-1.79, 0.38, 8.3, 9.0, 9.5], "optB88-vdW": [-1.5, 0.46, 7.5, 8.3, 8.9], "RPBE": [-1.31, 0.84, 3.4, 4.9, 6.0], "bonds_at_the_saddle": "Si–Cl 2.21 Å", "log10_prefactor": 12.3}, {"step": "Si2Cl6* → 2 SiCl3*", "note": "Its top is the highest of several saddles.", "rev-vdW-DF2": [-1.73, 0.45, 7.7, 8.5, 9.1], "r²SCAN+rVV10": [-2.02, 0.43, 8.0, 8.7, 9.3], "optB88-vdW": [-1.68, 0.51, 7.0, 8.0, 8.6], "RPBE": [-1.48, 0.94, 2.5, 4.2, 5.4], "bonds_at_the_saddle": "Si–Si 2.40 Å", "log10_prefactor": 12.5}], "H2*": [{"step": "H2* → H2(g)", "values": "as above"}, {"step": "H2* → 2 H*", "values": "as above"}], "CH3*": [{"step": "CH3* → CH2* + H*", "rev-vdW-DF2": [0.87, 1.88, -6.5, -3.2, -0.9], "r²SCAN+rVV10": [0.83, 2.0, -7.8, -4.3, -1.8], "optB88-vdW": [0.9, 1.95, -7.2, -3.8, -1.4], "RPBE": [1.0, 2.07, -8.6, -4.9, -2.3], "bonds_at_the_saddle": "C–H 1.79 Å", "log10_prefactor": 13.3}, {"step": "CH3* → CH3(g)", "rev-vdW-DF2": [3.03, 3.03, -14.7, -9.3, -5.6], "r²SCAN+rVV10": [3.08, 3.08, -15.2, -9.8, -6.0], "optB88-vdW": [2.99, 2.99, -14.3, -9.0, -5.3], "RPBE": [2.65, 2.65, -10.7, -6.0, -2.8], "log10_prefactor": 17.3}], "(Cp)*": [{"step": "(Cp)* → cyclo[CCHCHCHCH]* + H*", "note": "Its lowest proposed path had no saddle. Any further barrier is the height of a pose on that path over the lowest one.", "rev-vdW-DF2": [-0.09, 0.4, 2.7, 4.4], "r²SCAN+rVV10": [-0.19, 1.47, -0.6, 1.9, 3.7], "optB88-vdW": [-0.17, 1.36, 0.5, 2.8, 4.5], "RPBE": [-0.25, 1.22, 2.0, 4.1, 5.5], "log10_prefactor": 14.8}, {"step": "(Cp)* → CHCHCHCHCH*", "rev-vdW-DF2": [0.3, 1.79, -4.5, -1.2, 1.1], "r²SCAN+rVV10": [0.24, 1.89, -5.5, -2.1, 0.4], "optB88-vdW": [0.15, 1.66, -3.1, -0.1, 2.0], "RPBE": [0.26, 1.69, -3.4, -0.3, 1.8], "bonds_at_the_saddle": "C–C 2.33 Å", "log10_prefactor": 14.5}]}, "the_precursor_alone": {"about": "One dose and purge of the precursor on the clean face at 400 °C, in rev-vdW-DF2's simulation.", "gases_given_off_less_taken_up_per_nm2": {"H2(g)": 1.2, "Pt(CH3)3Cp(g)": -1.1, "C2H4(g)": 0.39, "CpH(g)": 0.13}, "left_on_each_nm2": {"CH3*": 2.6, "cyclo[CCCHCHCH]*": 1.0, "H*": 0.15}, "one_of_its_routes": "5 PtSi(s) + Pt(CH3)3Cp(g) → Pt6Si5(s) + cyclo[CCCHCHCH]* + H2(g) + 3 CH3*", "steps": [{"step": "Pt(CH3)3Cp(g) → Pt(CH3)3(Cp)*", "values": "as above"}, {"step": "Pt(CH3)3(Cp)* → Pt(CH3)2(Cp)* + CH3*", "values": "as above"}, {"step": "Pt(CH3)2(Cp)* → Pt(CH3)2* + (Cp)*", "values": "as above"}, {"step": "(Cp)* → cyclo[CCHCHCHCH]* + H*", "values": "as above"}, {"step": "cyclo[CCHCHCHCH]* → cyclo[CCCHCHCH]* + H*", "values": "as above"}, {"step": "Pt(CH3)2* → Pt(CH3)* + CH3*", "values": "as above"}, {"step": "Pt(CH3)* → Pt* + CH3*", "rev-vdW-DF2": [-0.53, 0.36, 8.0, 8.7, 9.1], "r²SCAN+rVV10": [-0.62, 0.33, 8.4, 9.0, 9.4], "optB88-vdW": [-0.53, 0.32, 8.4, 9.0, 9.4], "RPBE": [-0.22, 0.46, 7.0, 7.8, 8.4], "bonds_at_the_saddle": "Pt–C 2.85 Å", "log10_prefactor": 11.8}, {"step": "2 H* → H2*", "values": "as above"}, {"step": "H2* → H2(g)", "values": "as above"}, {"step": "Pt* → Pt(s)", "values": "as above"}, {"step": "6 PtSi(s) → Pt6Si5(s) + Si*", "reaction_energy_eV": {"rev-vdW-DF2": 0.8, "r²SCAN+rVV10": 0.7, "optB88-vdW": 0.73, "RPBE": 0.7}}, {"step": "Pt(s) + Si* → PtSi(s)", "reaction_energy_eV": {"rev-vdW-DF2": -1.54, "r²SCAN+rVV10": -1.6, "optB88-vdW": -1.52, "RPBE": -1.53}}]}, "by_thermodynamics": {"about": "Each reactant's most favourable overall reaction by itself or with the film, whatever its rate, among the calculated solids and this network's gases, by rev-vdW-DF2's free energy at 300 °C.", "Pt(CH3)3Cp": {"reaction": "PtSi(s) + Pt(CH3)3Cp(g) → Pt2Si(s) + 9/2 C(s) + 7/2 CH4(g)", "electronic energy, and free energy at 200, 300 and 400 °C with each gas at 1 bar, in eV": {"rev-vdW-DF2": [-5.64, -6.93, -7.18, -7.41], "r²SCAN+rVV10": [-5.93, -7.22, -7.47, -7.7], "optB88-vdW": [-5.72, -7.01, -7.25, -7.49], "RPBE": [-5.15, -6.45, -6.69, -6.92]}, "agreement": "The functionals agree on the sign at 300 °C, where they differ by up to 0.78 eV, or 11% of its mean size."}, "Si2Cl6": {"reaction": "Si2Cl6(g) → 1/2 Si(s) + 3/2 SiCl4(g)", "electronic energy, and free energy at 200, 300 and 400 °C with each gas at 1 bar, in eV": {"rev-vdW-DF2": [-0.11, -0.37, -0.41, -0.46], "r²SCAN+rVV10": [-0.16, -0.42, -0.46, -0.51], "optB88-vdW": [-0.07, -0.33, -0.38, -0.42], "RPBE": [-0.11, -0.38, -0.42, -0.47]}, "agreement": "The functionals agree on the sign at 300 °C, where they differ by up to 0.08 eV, or 19% of its mean size."}, "H2": "none"}, "decomposition_in_the_gas": {"method": "Single points in Gaussian bases in our DFT code, on PBE0-D3(BJ) structures, for the single steps that a search with the learned potential OrbMol-v2 found likeliest. Saddles have transition-state theory's rates, and bonds that break without one a ceiling, from rejoining at every collision. The rates are for 10 Pa of the vapour in 100 Pa of N2, and are forward ones alone, so less is lost where the products rejoin. Surfaces, chains and routes of several steps aren't counted, and can be far faster. Against 5 measured rates of silanes' and aluminium alkyls' eliminations at high pressure, the rates were off by a mean factor of 18.1 in ωB97M-V, 19.8 in PBE0-D3(BJ) and 86.0 in r²SCAN-D4. As free-energy barriers, in ωB97M-V, 8 differences between them of over 0.2 eV (0.68 on average) were 29% off, and 100% had the right sign. So ωB97M-V missed our pass mark (tenfold, with differences under 50% off and 85% right in sign). No transition metal's rate was checked, nor the slowing at low pressure. These rates aren't in the simulation.", "Pt(CH3)3Cp": {"fastest_at_400_°C": "Pt(CH3)3Cp → Pt(CH3)2Cp + CH3", "doubts": ["The total lacks Pt(CH3)3Cp → Pt(cyclo[CCHCHCHCH])(CH3)2 + CH4, which has no rate but may be faster."], "log10 of a ceiling on the calculated channels' forward rate per second at 200, 300 and 400 °C": {"ωB97M-V": [-4.9, -0.8, 2.1], "PBE0-D3(BJ)": [-4.5, -0.5, 2.4], "r²SCAN-D4": [-3.4, 0.5, 3.2], "ωB97M(2)": [-6.5, -2.1, 1.0], "CCSD(T)": [-6.0, -1.7, 1.3]}}, "Si2Cl6": {"fastest_at_400_°C": "Si2Cl6 → SiCl4 + SiCl2", "log10 of the calculated channels' forward rate per second at 200, 300 and 400 °C": {"ωB97M-V": [-7.2, -3.5, -1.0], "PBE0-D3(BJ)": [-7.7, -3.9, -1.3], "r²SCAN-D4": [-7.7, -4.0, -1.3], "ωB97M(2)": [-8.3, -4.4, -1.7], "CCSD(T)": [-8.8, -4.8, -2.1]}}, "H2": {"fastest_at_400_°C": "H2 → 2 H", "log10 of a ceiling on the calculated channels' forward rate per second at 200, 300 and 400 °C": {"ωB97M-V": [-39.8, -31.6, -25.8], "PBE0-D3(BJ)": [-38.0, -30.1, -24.5], "r²SCAN-D4": [-39.4, -31.3, -25.6], "ωB97M(2)": [-39.8, -31.6, -25.8], "CCSD(T)": [-40.2, -31.9, -26.1]}}}}, "simulated_growth": {"about": "Simulated every 25 °C. Growth is the metal's atoms a nm² in the last cycle, and counts from 0.15. It's unlimited, as in chemical vapour deposition, if it's over 30 or if a dose of the precursor by itself still deposits over a quarter as much after 200 to 1,900 s of it, on the shared steps, which lack any traps or routes that this cycle's add. That deposit may then still be changing, by tenfold or more. What one reactant deposits otherwise is named at about that share, and etching is a net loss of the metal. Such rates assume an endless supply of gas. Self-limited growth needn't be saturated, since the cycle may clear the residues that stop a reactant by itself. A window is where growth is self-limited, the metal's share of the deposit is within 9 at.% of the film's, the precursor doesn't go on depositing with its residues, and no foreign solid is named. One is named only if it's favoured at the end of every dose (in unlimited growth, of the precursor's), among the elements and the incomplete set of compounds, nearly all binary, that were calculated. The face also has to hold over one atom a nm² of each of its foreign elements, even if only in whole ligands, so a solid may be favoured within a window too. Of several, the one that gains most for each of its atoms is named, though another may be more stable. All four functionals put every checked deposition from a halide, a carbonyl or RuO4 too far uphill, by about half of its enthalpy's mean size, so a lack of growth, or etching, may be false even where they agree.", "doubt": "The precursor's carbon has no sink in the model's main runs, so any that stays shuts the face, and limits the growth by assumption. A lack of deposition by the precursor alone, or a window's upper end, is therefore no sign that it's stable. In the other limit, if its carbon can also become graphite with no barrier, which may be too easy, the precursor alone first goes on depositing at 650 °C in rev-vdW-DF2. Only bare C atoms and chains become graphite, so any other fragments can jam the face, and delay that by over 100 K. At 350 °C in rev-vdW-DF2, where no growth is given, Pt starts to deposit within 200 more cycles, though perhaps not as the pure film. A functional was run so long at one temperature at most, so growth may start late at others too. Near or below the simulated amounts of Pt*, DFT's layers rebuild the face or react, so their saturation is unsure, and a real face may go on reacting.", "rev-vdW-DF2": {"outcomes": {"50 to 175 °C": "no growth of PtSi", "200 to 350 °C": "no growth of PtSi, with solid C favoured", "375 to 650 °C": "self-limited growth, off the film's composition"}, "°C": [100, 150, 200, 250, 300, 350, 400], "Pt in a cycle": [0, 0, 0, 0, 0, 0.022, 1.2], "Si in a cycle": [0, 0, 0, 0, 0, 0.011, 0.089], "Pt from the precursor alone, with no sink for its carbon": [0, 0, 0, 0, 0, 0.016, 0.0087], "Pt from the precursor alone, if its residues can form solids, and its carbon graphite, with no barrier": [0, 0, 0, 0, 0, 0.016, 0.0087], "still_changing_in_the_last_cycle": "350 °C", "C left in broken ligands by its first dose": [0.9, 2.4, 4.0, 4.4, 4.6, 4.6, 5.0], "at_350_°C_where_the_cycles_give_no_growth": {"left_on_each_nm2": {"Cl*": 5.0, "CH3*": 4.6, "Pt*": 1.2, "H*": 0.46}, "Pt in a cycle, as the mean of the last 20 of 200 more": 0.67, "most_limiting_step": "None was confirmed. Making Cl* + H* → HCl* ten times faster both ways raises the growth a few cycles later from 0.022 to 0.16, the most of 28 tried that pile up no residue, but that gain fades. Over the last 20 of 200 more cycles the mean growth is 0.092 with that haste, and 0.67 without. No other step was followed so long."}}, "r²SCAN+rVV10": {"outcomes": {"50 to 225 °C": "no growth of PtSi", "250 to 375 °C": "no growth of PtSi, with solid C favoured", "400 °C": "self-limited growth, off the film's composition, with solid C favoured", "425 to 450 °C": "self-limited growth, off the film's composition", "475 to 625 °C": "self-limited growth, off the film's composition, with solid C favoured", "650 °C": "self-limited growth, off the film's composition"}, "°C": [100, 150, 200, 250, 300, 350, 400], "Pt in a cycle": [0, 0, 0, 0, 0, 0.012, 0.72], "Si in a cycle": [0, 0, 0, 0, 0, 0, 0], "Pt from the precursor alone, with no sink for its carbon": [0, 0, 0, 0, 0, 0.013, 0.022], "Pt from the precursor alone, if its residues can form solids, and its carbon graphite, with no barrier": [0, 0, 0, 0, 0, 0.013, 0.022], "still_changing_in_the_last_cycle": "400 °C", "C left in broken ligands by its first dose": [2.5, 4.2, 5.8, 5.3, 5.0, 5.1, 5.2], "at_375_°C_where_the_cycles_give_no_growth": {"left_on_each_nm2": {"Cl*": 5.1, "CH3*": 5.0, "H*": 3.0}, "most_limiting_step": "2 H* → H2*, in the dose and purge of Pt(CH3)3Cp. Its barrier on the bare face is 1.90 eV. Made ten times faster both ways, it raises the growth a few cycles later from 0.042 to 0.13, the most of 18 tried that pile up no residue. Over the last 20 of 200 more cycles the mean growth is 0.36 with that haste, and 0.0036 without."}}, "optB88-vdW": {"outcomes": {"50 to 200 °C": "no growth of PtSi", "225 to 350 °C": "no growth of PtSi, with solid C favoured", "375 °C": "self-limited growth, off the film's composition, with solid C favoured", "400 to 650 °C": "self-limited growth, off the film's composition"}, "°C": [100, 150, 200, 250, 300, 350, 400], "Pt in a cycle": [0, 0, 0, 0, 0, 0.056, 1.3], "Si in a cycle": [0, 0, 0, 0, 0, 0.0066, 0.046], "Pt from the precursor alone, with no sink for its carbon": [0, 0, 0, 0, 0, 0.021, 0.0077], "Pt from the precursor alone, if its residues can form solids, and its carbon graphite, with no barrier": [0, 0, 0, 0, 0, 0.021, 0.0077], "still_changing_in_the_last_cycle": "375 °C", "C left in broken ligands by its first dose": [2.2, 3.8, 4.7, 4.9, 4.9, 5.0, 5.5], "at_350_°C_where_the_cycles_give_no_growth": {"left_on_each_nm2": {"Cl*": 5.0, "CH3*": 4.9, "H*": 0.88}, "most_limiting_step": "2 H* → H2*, in the dose and purge of Pt(CH3)3Cp. Its barrier on the bare face is 1.70 eV. Made ten times faster both ways, it raises the growth a few cycles later from 0.056 to 0.14, the most of 15 tried that pile up no residue. Over the last 20 of 200 more cycles the mean growth is 0.48 with that haste, and 0.014 without."}}, "RPBE": {"outcomes": {"50 to 650 °C": "no growth of PtSi"}, "°C": [100, 150, 200, 250, 300, 350, 400], "Pt in a cycle": [0, 0, 0, 0, 0, 0, 0], "Si in a cycle": [0, 0, 0, 0, 0, 0, 0], "Pt from the precursor alone, with no sink for its carbon": [0, 0, 0, 0, 0, 0, 0], "Pt from the precursor alone, if its residues can form solids, and its carbon graphite, with no barrier": [0, 0, 0, 0, 0, 0, 0], "C left in broken ligands by its first dose": [0, 0, 0, 0, 0, 0, 0], "at_400_°C_where_the_cycles_give_no_growth": {"left_on_each_nm2": {"Si*": 0.11, "H*": 0.1}, "most_limiting_step": "Pt(CH3)3(Cp)* → Pt(CH3)2(Cp)* + CH3*, in the dose and purge of Pt(CH3)3Cp. Its barrier on the bare face is 0.52 eV. Made ten times faster both ways, it raises the growth a few cycles later from 6.3e-06 to 4.2e-05, the most of 13 tried that pile up no residue. Over the last 20 of 200 more cycles the mean growth is 4.2e-05 with that haste, and 6.3e-06 without."}}, "rev-vdW-DF2, if every adsorbate crowds every other": {"50 to 225 °C": "no growth of PtSi", "250 to 350 °C": "no growth of PtSi, with solid C favoured", "375 to 400 °C": "no growth of PtSi", "425 °C": "self-limited growth, off the film's composition", "450 °C": "self-limited growth", "475 to 650 °C": "self-limited growth, off the film's composition"}, "rev-vdW-DF2, if a metal atom can join or leave the film with one halogen, as at a kink": {"50 to 175 °C": "no growth of PtSi", "200 to 350 °C": "no growth of PtSi, with solid C favoured", "375 to 650 °C": "self-limited growth, off the film's composition"}}, "one_simulated_cycle": {"about": "Cycle 100 of rev-vdW-DF2's simulation at 400 °C, on each nm². Only the largest amounts are given.", "doses": [{"dose": "Pt(CH3)3Cp", "gases_given_off_less_taken_up": {"Pt(CH3)3Cp(g)": -1.2, "H2(g)": 1.1, "CH4(g)": 0.63, "C2H4(g)": 0.39, "CpH(g)": 0.054}, "left_after_its_purge": {"Pt*": 13, "Cl*": 4.8, "CH3*": 2.1, "cyclo[CCCHCHCH]*": 1.1, "H*": 0.11}, "change_in_solids": {"Pt(s)": 1.2}}, {"dose": "Si2Cl6", "gases_given_off_less_taken_up": {"C2H4(g)": 0.32, "CH4(g)": 0.28, "H2(g)": 0.21, "Si2Cl6(g)": -0.044, "HCl(g)": 0.011, "C2H2(g)": 0.0075}, "left_after_its_purge": {"Pt*": 13, "Cl*": 5.1, "CH3*": 1.2, "cyclo[CCCHCHCH]*": 1.1, "H*": 0.074}, "change_in_solids": {"Pt(s)": -0.22, "Pt3Si(s)": 0.045, "Pt2Si(s)": 0.044}}, {"dose": "H2", "gases_given_off_less_taken_up": {"H2(g)": -2.4, "CH4(g)": 1.2, "CpH(g)": 1.1, "HCl(g)": 0.25}, "left_after_its_purge": {"Pt*": 13, "Cl*": 4.8, "H*": 0.058}, "change_in_solids": {"Pt3Si(s)": 0.024, "Pt2Si(s)": -0.024, "Pt(s)": -0.021}}]}, "simulated_window_up_to_400_°C": {"rev-vdW-DF2": "none", "r²SCAN+rVV10": "none", "optB88-vdW": "none", "RPBE": "none", "agreement": "No functional has one.", "rev-vdW-DF2, if every adsorbate crowds every other": "none", "rev-vdW-DF2, if a metal atom can join or leave the film with one halogen, as at a kink": "none", "self-limited growth, without the window's other conditions": {"rev-vdW-DF2": "375 to 400 °C", "r²SCAN+rVV10": "400 °C", "optB88-vdW": "375 to 400 °C", "RPBE": "none"}}}